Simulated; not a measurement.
{"formula": "Ni3Se4O10Cl2", "space_group": "C2/m", "property": "surface energy and band edges", "of": {"face": "(0 2 1)", "termination": "O (out of SeO), with Se (out of SeO) at 0.40 Å and NiO2Cl at 1.24 Å beneath it as cut"}, "method": {"name": "r²SCAN+U (U = 2.4 eV on Ni) on a slab, with HSE06 for the band edges that are marked so", "program": "dft", "known_error": "Magnets with a gap are untested, and on ten faces of other crystals ionisation energies were on average 0.8 eV too low in r²SCAN and 0.4 eV off in HSE06, and up to 1.7 and 1.1 too low. No slab in those tests had a U."}, "notes": ["The slab was started in the crystal's magnetic order, and no other was tried at the face.", "The band edges are the crystal's own, and leave out the face's states in the gap.", "The moments are sizes, for each element's outermost atoms, however deep those lie. Each is within a sphere whose radius is about 0.4 of its atom's shortest bond, so a change in that bond at the face changes the value by that alone.", "The cut isn't flat, but goes round some atoms.", "The cut breaks 3.1 Ni–Cl (2.46 Å) and 3.1 Ni–O (2.09 Å) bonds per nm², for the two new faces together.", "With a U, the d or f electrons at a face may have several states, and no other was sought.", "The slab is bare and stoichiometric. A learned potential (PET-OMat) chose its cut and starting positions, from which r²SCAN+U relaxed it, with its middle held. A reconstruction may have been missed.", "The remaining notes are on the crystal's structure and ground state.", "In our tests on oxides of divalent Mn or Ni, the gap in r²SCAN with a U was mostly too narrow, by up to 1.8 eV.", "r²SCAN+U can choose the wrong magnetic order, or give one to a crystal that really has none."], "structure": {"cell": {"a": 7.263, "b": 13.847, "c": 5.771, "beta": 106.79}, "sites": [["Ni", "2a", 0, 0, 0], ["Ni", "4h", 0, 0.1272, 0.5], ["Se", "8j", 0.1517, 0.338, 0.7769], ["Cl", "4i", 0.2031, 0, 0.7438], ["O", "4h", 0, 0.3879, 0.5], ["O", "8j", 0.1405, 0.1095, 0.2345], ["O", "8j", 0.1854, 0.2236, 0.7109]], "relaxed_in": "r²SCAN+U (U = 2.4 eV on Ni)", "starting_structure": "a calculated one from the Materials Project", "slab": {"atoms": 95, "thickness_A": 21.6, "surface_cell": {"a": 7.26, "b": 9.07, "gamma": 102.5}}}, "values": {"surface_energy_J_per_m2": 0.24, "ionisation_energy_eV": 6.71, "electron_affinity_eV": 3.23, "ionisation_energy_hse06_eV": 7.27, "electron_affinity_hse06_eV": 2.73, "gap_at_face_eV": 3.13, "empty_surface_states_below_conduction_bottom_eV": 0.35, "tensile_surface_stress_averaged_over_directions_N_per_m": 0.5, "outer_atoms_move_out_from_slab_middle_A": {"O": -0.12}, "moment_within_spheres_of_topmost_atoms_μB": {"Ni": 1.67}, "their_moment_within_spheres_in_the_crystal_μB": {"Ni": 1.69}}, "ground_state": {"method": "r²SCAN+U", "program": "dft", "energy_above_hull_meV_per_atom": 0, "magnetic_order": "ferrimagnetic"}, "run_times": {"this_property": ["The learned potential PET-OMat, first guess at the structure, which DFT may not use (19 atoms): 9 s on 4 vCPUs (Intel Xeon).", "The learned potential PET-OMat, screening and relaxations of candidate slabs, 3 runs (at most 96 atoms): from 2.2 min (1 face) to 7.9 min (14 faces) on 16 vCPUs (AMD EPYC), summing to 14 min.", "r²SCAN+U relaxation in a fixed cell, 8 runs (spin-polarised, cell with vacuum): from 55 s (38 atoms, 9 k-points, 5 steps) to 2.8 min (114 atoms, 6 k-points, 5 steps) on 16 vCPUs (AMD EPYC), summing to 13 min.", "r²SCAN+U single point, 16 runs (spin-polarised): from 12 s (19 atoms, 54 k-points) to 1.8 min (95 atoms, 9 k-points, cell with vacuum) on 16 vCPUs (AMD EPYC), summing to 13 min.", "r²SCAN+U single point (19 atoms, 48 k-points, spin-polarised): 32 s on 4 vCPUs (AMD EPYC).", "r²SCAN+U single point with band energies, 4 runs (spin-polarised, cell with vacuum): from 2.0 min (95 atoms, 9 k-points, bands at 17 k-points) to 4.5 min (114 atoms, 6 k-points, bands at 17 k-points) on 16 vCPUs (AMD EPYC), summing to 12 min.", "r²SCAN+U single point with band energies, 2 runs (19 atoms, 24 k-points, bands at 1 k-point, spin-polarised): 17 to 19 s each on 4 vCPUs (AMD EPYC).", "HSE06 single point with band energies (19 atoms, 24 k-points, bands at 7 k-points, spin-polarised): 65 s on 16 vCPUs (AMD EPYC).", "HSE06 single point, 4 runs (spin-polarised, cell with vacuum): from 2.6 min (38 atoms, 6 k-points) to 8.3 min (76 atoms, 4 k-points) on 16 vCPUs (AMD EPYC), summing to 17 min.", "Together these used 19 vCPU-hours.", "These runs were for 4 cuts of its faces together."]}}